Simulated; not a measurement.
{"formula": "Cs2Al2Sb2O7", "space_group": "P-3m1", "property": "Mössbauer parameters", "of": {"nucleus": "121Sb"}, "method": {"name": "r²SCAN", "program": "dft", "known_error": "In our tests its isomer shifts missed 16 measured ones by 0.5 mm/s on average, and its quadrupole couplings missed 83 measured ones of various elements, three of them Sb's, by 10% in the median."}, "notes": ["The parameters are for atoms at rest. Velocities are for the γ ray of 37.13 keV. The coupling is eQVzz, for the ground level's tabulated quadrupole moment Q of −543 mb (Stone, IAEA, INDC(NDS)-0833, 2021).", "The isomer shift is against InSb, from the density at the nucleus by a straight line that is fitted to the measured shifts of 16 sites. In our tests that line put InSb itself at +0.47 mm/s, and not at zero. How well it ranks similar crystals hasn't been tested.", "Spin–orbit coupling is left out, which can move the gradients at and beside Sb. In our tests it moved some heavy elements' by next to nothing, and Bi's in Bi₂Se₃ by over half.", "The remaining notes are on the crystal's structure and ground state.", "The gap in r²SCAN is typically 20 to 30% too narrow, by our tests."], "values": {"sites": {"Sb": {"isomer_shift_mm_per_s": -1.16, "quadrupole_coupling_mm_per_s": 14.36, "Vzz_1e21_V_per_m2": -32.7, "asymmetry": 0, "Vzz_axis": "along c"}}}, "structure": {"cell": {"a": 5.726, "c": 8.96}, "sites": [["Cs", "2d", "1/3", "2/3", 0.4024], ["Al", "2c", 0, 0, 0.1906], ["Sb", "2d", "1/3", "2/3", 0.8546], ["O", "1a", 0, 0, 0], ["O", "6i", 0.1671, 0.8329, 0.7372]], "relaxed_in": "r²SCAN", "starting_structure": "a calculated one from the Materials Project"}, "ground_state": {"method": "r²SCAN", "program": "dft", "energy_above_hull_meV_per_atom": 0, "magnetic_order": "none"}, "notes_on_the_results": {"notes": ["By Löwdin's projections, Sb's valence shell holds 1.56 s and 1.97 p electrons, of which the p orbital along the axis of Vzz holds 0.91 electrons, and the two across it 0.53 each on average. These counts move charge from anions to cations, so they compare only between sites with like neighbours, and to about 0.03 electron. In our tests such counts followed large changes of a gradient, but not always those of about 10%. In a few test crystals an s electron was worth about −19 mm/s of shift, and a p electron +1."]}, "run_times": {"this_property": ["r²SCAN single point with electric field gradients (13 atoms, 240 k-points): 11 s on 4 vCPUs (AMD EPYC).", "r²SCAN single point (13 atoms, 240 k-points): 19 s on 4 vCPUs (AMD EPYC).", "Together these used 2.0 vCPU-minutes."]}}